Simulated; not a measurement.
{"formula": "Co8RhS8", "space_group": "Fm-3m", "property": "surface energy and work function", "of": {"face": "(1 0 0)", "termination": "half a plane of S, with 4 Co at 1.25 Å beneath it as cut"}, "method": {"name": "r²SCAN on a slab", "program": "dft"}, "notes": ["The cut leaves half of one plane on each side, and a face that ends in a whole plane can have very different values.", "The cut breaks 8.3 Co–S (2.11 Å) and 4.1 Rh–S (2.40 Å) bonds per nm², for the two new faces together.", "The slab is bare and stoichiometric. A learned potential (PET-OMat) chose its cut and starting positions, from which r²SCAN relaxed it.", "The remaining notes are on the crystal's structure and ground state.", "r²SCAN puts the magnetic metals Cr, Fe and Co too low in energy beside many of their compounds, so this crystal's energy above the hull may be too high."], "caution": "Some of these results are doubtful; see the notes after them.", "values": {"surface_energy_J_per_m2": null, "work_function_eV": null}, "structure": {"cell": {"a": 9.83}, "sites": [["Co", "32f", 0.3739, 0.3739, 0.3739], ["Rh", "4a", 0, 0, 0], ["S", "8c", 0.25, 0.25, 0.25], ["S", "24e", 0.2438, 0, 0]], "relaxed_in": "r²SCAN", "starting_structure": "a calculated one from the Materials Project", "slab": {"atoms": 51, "thickness_A": 14.7, "surface_cell": {"a": 6.95, "b": 6.95, "gamma": 89.9}}}, "ground_state": {"method": "r²SCAN", "program": "dft", "energy_above_hull_meV_per_atom": 12, "magnetic_order": "antiferromagnetic", "kind_of_order_is_decided_in_this_method": false}, "notes_on_the_results": {"notes": ["Those differ slightly, which adds to the error of any difference between the runs, and can by itself fail a check.", "The slab, or the cell that it's set against, may not have kept the crystal's state of spins and orbitals. So its figures are unreliable, and none is given as a value.", "The remaining notes are on the crystal's structure and ground state.", "The magnetic order is undecided, since the lowest states are too close to rank with confidence. DFT often gives a metal weak moments that the real one lacks, so this one's may not be real."], "on_the_method": {"known_error": "None applies, since it gives no value."}}, "run_times": {"this_property": ["The learned potential PET-OMat, first guess at the structure, which DFT may not use (17 atoms): 11 s on 4 vCPUs (Intel Xeon).", "The learned potential PET-OMat, screening and relaxations of candidate slabs, 4 runs: from 50 s (at most 96 atoms, 1 face) to 2.5 min (at most 96 atoms, 6 faces) on 16 vCPUs, summing to 7.2 min.", "r²SCAN relaxation in a fixed cell, 3 runs (spin-polarised, cell with vacuum): from 3.1 min (51 atoms, 24 k-points, 6 steps) to 16 min (51 atoms, 36 k-points, 9 steps) on 16 vCPUs (AMD EPYC), summing to 29 min.", "r²SCAN single point, 8 runs (spin-polarised): from 1.8 min (17 atoms, 896 k-points) to 11 min (68 atoms, 40 k-points, cell with vacuum) on 16 vCPUs, summing to 41 min.", "r²SCAN relaxation in a fixed cell, with its SCF unconverged (34 atoms, 36 k-points, spin-polarised, cell with vacuum): 15 min on 16 vCPUs (AMD EPYC).", "r²SCAN relaxation in a fixed cell (34 atoms, 36 k-points, spin-polarised, cell with vacuum, 5 steps): 33 min on 32 vCPUs (AMD EPYC).", "Together these used 42 vCPU-hours.", "These runs were for 4 cuts of its faces together."]}}